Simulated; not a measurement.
{"material": "amorphous SiO₂/largely crystalline HfO₂ with an oxide layer of 50% Ce and 50% Li", "family": "dipole layers between amorphous silica and largely crystalline hafnia", "design": {"dopant": "Li", "codopant": "Ce", "share": 50}, "added_cations_1e14_per_cm2": {"Ce": 3.63, "Li": 3.63}, "method": "Learned potentials made this structure. NEP89 quenched the two films, and PET-MAD relaxed them, and then, with every mass set to 25 u, melted the middle of the stack at 5000 K, held it at 3200 K for 4.5 ps, cooled it to 1400 K in 9 ps and then to 100 K, and relaxed it. r²SCAN at 500 eV (PAW, Γ point, dipole correction) then relaxed it for up to 12 steps, towards 0.12 eV/Å. Atoms tagged 0 stayed where the potentials put them, and those tagged 2 moved as one body. The undoped stacks' and crystalline oxides' values were calculated beforehand in the DFT code, with the same PAW files. A threshold shift is the vacuum step of a blank, which is the same stack with a layer of HfO₂, less this stack's.", "check_against_measurements": "This method missed its check: for six elements, differences between mean shifts were 0.32 V off, where 0.25 was allowed and predicting no change gives 0.44. That supports a large change's direction, and not its size. The other quantities are unchecked. No measured shift was compared for Ce. No measured shift was compared for Li.", "limits": "There is no silicon channel, gate metal or fixed charge, and the layer was put at the interface by hand. The potentials have no explicit long-range electrostatics. PET-MAD's energies favour large dipoles more than r²SCAN's do, so it probably exaggerates differences between layers. The slab's free faces can set its gap. The melt's height is fixed by an assumed volume for each oxide, which the added thickness mostly repeats.", "note": "This is one small glass. Its step scatters from glass to glass by 0.6 to 1.2 V, depending on the layer, so only the mean of many is a prediction. A state's shares are as the DFT code divides it among the atoms, and another division would give other shares.", "zero_of_the_shifts": "The blank only adds HfO₂ to HfO₂, which should shift nothing, yet its vacuum step lies 0.26 ± 0.05 V from that of the stack with no layer, for an unknown cause. So the zero of these shifts is unsure by about that much, and those from the blank were mostly more negative than the measured ones.", "threshold_shift_of_all_cells_V": {"mean": -0.729, "standard_error": 0.064, "cells": 121, "mean_from_the_stack_with_no_layer": -0.467}, "r2SCAN": {"vacuum_step_hafnia_less_silica_eV": -1.498, "slab_gap_eV": 1.564, "highest_filled_state_shares": {"O": 0.94, "Si": 0.01, "Hf": 0.02, "Li": 0.01, "Ce": 0.01}, "lowest_empty_state_shares": {"O": 0.03, "Si": 0.0, "Hf": 0.0, "Li": 0.0, "Ce": 0.97}, "threshold_shift_V": -0.061, "largest_force_left_eV_per_angstrom": 0.293, "dopants": {"Ce": {"effective_coordination_number": 4.51, "oxygen_bond_angstrom": 2.203, "share_of_its_oxygens_on_Si": 0.58, "share_of_its_oxygens_on_Hf": 0.53}, "Li": {"effective_coordination_number": 3.28, "oxygen_bond_angstrom": 2.025, "share_of_its_oxygens_on_Si": 0.42, "share_of_its_oxygens_on_Hf": 0.58}}, "Si_O_Si_bridges": 42, "oxygens_on_one_Si": 12, "O_O_bonds": 0}, "structure_from_the_learned_potentials": {"cell_angstrom": [10.5, 10.5, 28.0], "elements": "O O Si O O O O Si Si O O Si O O O Si O O Si Si Si O O Si O O O Si O O Si Si O O O O O Si Si O O O Si Si O O Si O O Si O O O O O O O O O Si O Si Si O O O O Si Si O O Si O Hf O Hf O Hf Hf O O Hf Hf O O O O Hf O O O O O O O Hf O Hf O Hf O Hf O O Hf O O Hf O O O Hf O Hf O O O O O Hf O O O Hf O O O O Hf Hf O Hf Hf Hf O O O Hf O O O O O Hf O O O O Li Ce Ce O O O Ce Li O Ce Li O Li O", "tags": "011101000101001110010010000011001100010010101110111010100001101011110111112211121121222211222112111112122111222222221111121112121221121222211222111111111111111111", "positions_angstrom": [[2.293, 9.936, 7.082], [7.831, 0.484, 9.809], [5.403, 2.1, 13.707], [3.088, 4.889, 10.988], [10.026, 10.475, 7.287], [10.054, 6.064, 12.156], [7.614, 9.796, 5.978], [3.198, 8.731, 6.488], [0.568, 2.601, 8.555], [5.144, 2.44, 12.106], [9.346, 1.275, 5.19], [4.234, 1.606, 11.01], [1.461, 1.271, 8.563], [9.196, 4.045, 5.322], [7.052, 1.966, 13.85], [6.666, 6.322, 9.682], [4.86, 3.488, 14.31], [6.15, 9.936, 8.134], [1.002, 10.329, 7.981], [8.256, 2.804, 13.055], [3.392, 6.002, 7.364], [3.493, 7.612, 7.64], [9.648, 2.392, 13.683], [0.441, 7.893, 5.687], [5.853, 1.203, 6.172], [0.282, 7.858, 7.329], [1.754, 5.787, 7.43], [6.083, 5.442, 6.629], [5.838, 5.259, 10.602], [5.154, 0.409, 10.41], [0.398, 6.431, 8.139], [9.341, 2.633, 6.111], [7.865, 4.367, 13.133], [3.764, 2.626, 9.87], [2.081, 8.043, 5.415], [0.166, 2.857, 7.013], [4.703, 9.292, 6.006], [3.047, 4.047, 9.594], [6.062, 10.117, 6.517], [10.09, 9.16, 5.106], [7.13, 6.805, 12.511], [6.029, 2.026, 8.633], [10.419, 6.117, 13.76], [9.2, 10.286, 5.882], [0.868, 9.452, 9.357], [1.49, 3.766, 9.189], [0.255, 9.504, 10.87], [9.614, 5.577, 7.544], [10.075, 0.467, 11.162], [6.093, 7.956, 11.918], [9.723, 2.41, 9.432], [6.267, 6.156, 8.072], [8.447, 10.229, 16.723], [4.55, 5.86, 6.162], [2.999, 1.021, 11.836], [10.116, 6.56, 5.175], [7.469, 5.895, 5.856], [5.995, 3.833, 6.633], [8.076, 2.392, 7.09], [6.309, 0.556, 9.284], [2.457, 9.368, 14.758], [9.087, 5.544, 5.967], [8.968, 1.428, 10.465], [3.85, 4.76, 8.333], [8.285, 6.195, 10.004], [6.428, 9.334, 12.65], [6.282, 7.819, 10.288], [9.611, 6.764, 10.757], [6.465, 2.39, 7.115], [8.201, 2.37, 11.514], [0.367, 6.491, 9.725], [7.6, 5.851, 13.729], [6.149, 4.275, 19.204], [0.17, 2.945, 15.326], [4.594, 0.48, 20.884], [8.086, 1.742, 22.463], [9.974, 6.982, 18.41], [2.734, 7.371, 15.279], [3.366, 3.961, 15.61], [6.332, 2.893, 22.892], [1.623, 6.816, 16.751], [8.03, 0.158, 18.608], [9.832, 4.327, 21.361], [4.861, 0.745, 14.374], [4.593, 5.73, 20.879], [9.839, 0.451, 22.838], [1.082, 0.485, 20.88], [4.588, 6.989, 22.461], [4.418, 5.507, 16.729], [10.461, 1.793, 18.302], [9.842, 8.142, 22.89], [8.089, 8.458, 21.077], [4.591, 8.456, 21.072], [6.424, 9.604, 19.198], [2.217, 2.58, 14.548], [4.587, 1.742, 22.464], [7.042, 1.91, 18.385], [4.488, 5.477, 18.76], [3.255, 7.103, 18.902], [4.648, 1.804, 18.554], [4.314, 8.201, 16.45], [1.084, 1.742, 22.462], [1.552, 3.824, 16.768], [1.083, 3.209, 21.071], [1.085, 6.993, 22.457], [2.761, 9.518, 19.299], [0.388, 4.729, 14.387], [1.133, 3.401, 18.635], [6.342, 0.452, 22.835], [4.586, 3.204, 21.069], [2.835, 5.7, 22.823], [9.839, 9.579, 21.364], [8.082, 5.735, 20.88], [2.834, 4.323, 21.358], [8.083, 3.208, 21.073], [1.077, 5.733, 20.877], [1.087, 9.331, 17.416], [2.839, 4.39, 19.272], [6.3, 5.733, 14.654], [6.175, 6.639, 16.458], [0.867, 7.348, 14.204], [2.836, 8.14, 22.889], [2.56, 1.809, 18.859], [4.548, 8.738, 18.436], [9.777, 4.195, 19.2], [6.337, 5.7, 22.836], [7.663, 5.558, 17.312], [6.336, 8.142, 22.894], [1.264, 7.609, 18.532], [6.342, 9.575, 21.366], [8.094, 0.484, 20.882], [1.137, 0.304, 18.793], [8.05, 3.766, 18.173], [6.335, 4.327, 21.363], [9.125, 3.423, 16.533], [9.834, 2.894, 22.89], [2.836, 0.45, 22.831], [8.088, 6.99, 22.465], [2.835, 2.891, 22.888], [5.805, 7.097, 18.467], [9.823, 9.845, 19.305], [1.088, 8.459, 21.067], [9.832, 5.701, 22.833], [2.839, 9.575, 21.364], [4.585, 0.15, 17.589], [9.045, 9.678, 14.051], [1.388, 9.309, 11.991], [8.933, 6.422, 14.481], [2.922, 8.277, 11.753], [1.877, 0.575, 13.552], [7.053, 10.013, 14.616], [6.97, 8.256, 15.659], [9.577, 8.37, 10.957], [3.279, 5.662, 14.325], [4.656, 5.157, 12.404], [3.982, 10.162, 15.8], [4.359, 2.932, 17.067], [10.259, 9.281, 15.632], [8.281, 6.796, 19.213], [0.476, 0.808, 15.371], [9.538, 5.919, 16.861], [4.569, 7.422, 12.274]]}, "structure_after_r2SCAN": {"cell_angstrom": [10.5, 10.5, 28.0], "elements": "O O Si O O O O Si Si O O Si O O O Si O O Si Si Si O O Si O O O Si O O Si Si O O O O O Si Si O O O Si Si O O Si O O Si O O O O O O O O O Si O Si Si O O O O Si Si O O Si O Hf O Hf O Hf Hf O O Hf Hf O O O O Hf O O O O O O O Hf O Hf O Hf O Hf O O Hf O O Hf O O O Hf O Hf O O O O O Hf O O O Hf O O O O Hf Hf O Hf Hf Hf O O O Hf O O O O O Hf O O O O Li Ce Ce O O O Ce Li O Ce Li O Li O", "tags": "011101000101001110010010000011001100010010101110111010100001101011110111112211121121222211222112111112122111222222221111121112121221121222211222111111111111111111", "positions_angstrom": [[2.293, 9.936, 7.082], [7.874, 0.47, 9.76], [5.117, 2.224, 13.643], [3.025, 4.826, 10.941], [10.026, 10.475, 7.287], [9.929, 6.056, 12.132], [7.614, 9.796, 5.978], [3.198, 8.731, 6.488], [0.568, 2.601, 8.555], [4.846, 2.498, 12.049], [9.346, 1.275, 5.19], [4.15, 1.54, 10.915], [1.461, 1.271, 8.563], [9.196, 4.045, 5.322], [6.766, 2.083, 13.77], [6.631, 6.371, 9.665], [4.577, 3.608, 14.235], [6.15, 9.936, 8.134], [1.002, 10.329, 7.981], [7.992, 2.899, 12.982], [3.392, 6.002, 7.364], [3.493, 7.612, 7.64], [9.34, 2.559, 13.711], [0.441, 7.893, 5.687], [5.853, 1.203, 6.172], [0.282, 7.858, 7.329], [1.754, 5.787, 7.43], [6.083, 5.442, 6.629], [5.759, 5.369, 10.599], [5.205, 0.425, 10.392], [0.398, 6.431, 8.139], [9.341, 2.633, 6.111], [7.529, 4.452, 12.936], [3.676, 2.553, 9.768], [2.081, 8.043, 5.415], [0.166, 2.857, 7.013], [4.703, 9.292, 6.006], [3.022, 4.01, 9.544], [6.062, 10.117, 6.517], [10.09, 9.16, 5.106], [7.104, 7.017, 12.456], [6.029, 2.026, 8.633], [10.255, 6.071, 13.74], [9.2, 10.286, 5.882], [0.863, 9.471, 9.376], [1.463, 3.789, 9.148], [0.179, 9.502, 10.859], [9.614, 5.577, 7.544], [10.045, 0.49, 11.197], [6.014, 8.07, 11.798], [9.736, 2.43, 9.466], [6.267, 6.156, 8.072], [8.079, 10.421, 16.501], [4.55, 5.86, 6.162], [2.99, 0.692, 11.613], [10.116, 6.56, 5.175], [7.469, 5.895, 5.856], [5.995, 3.833, 6.633], [8.076, 2.392, 7.09], [6.345, 0.563, 9.265], [2.271, 9.469, 14.628], [9.087, 5.544, 5.967], [8.942, 1.452, 10.47], [3.85, 4.76, 8.333], [8.237, 6.204, 9.981], [6.222, 9.493, 12.502], [6.259, 7.897, 10.19], [9.558, 6.773, 10.727], [6.465, 2.39, 7.115], [8.069, 2.355, 11.472], [0.335, 6.501, 9.724], [7.4, 5.928, 13.611], [5.79, 4.4, 18.993], [-0.092, 2.859, 15.373], [4.246, 0.64, 20.644], [7.738, 1.902, 22.223], [9.664, 7.085, 18.064], [2.52, 7.494, 15.095], [3.008, 4.128, 15.449], [5.984, 3.053, 22.652], [1.505, 6.919, 16.606], [7.635, 0.293, 18.381], [9.485, 4.488, 21.121], [4.564, 0.865, 14.287], [4.246, 5.89, 20.639], [9.492, 0.612, 22.597], [0.735, 0.646, 20.64], [4.24, 7.15, 22.22], [4.102, 5.704, 16.478], [10.512, 1.916, 17.515], [9.494, 8.303, 22.65], [7.742, 8.618, 20.837], [4.243, 8.617, 20.832], [6.08, 9.724, 18.975], [1.964, 2.564, 14.53], [4.239, 1.902, 22.223], [6.706, 2.05, 18.182], [4.165, 5.623, 18.511], [2.98, 7.274, 18.733], [4.298, 1.991, 18.438], [4.151, 8.373, 16.229], [0.736, 1.903, 22.222], [1.261, 4.072, 16.618], [0.735, 3.37, 20.83], [0.738, 7.153, 22.217], [2.401, 9.662, 19.049], [0.292, 4.716, 14.361], [0.874, 3.524, 18.431], [5.995, 0.612, 22.595], [4.238, 3.364, 20.828], [2.488, 5.86, 22.582], [9.491, 9.74, 21.124], [7.734, 5.896, 20.64], [2.487, 4.483, 21.118], [7.736, 3.369, 20.832], [0.73, 5.893, 20.637], [0.724, 9.401, 17.196], [2.496, 4.583, 19.049], [6.032, 5.868, 14.454], [5.895, 6.811, 16.262], [0.569, 7.407, 14.189], [2.489, 8.3, 22.648], [2.249, 1.96, 18.811], [4.235, 8.881, 18.244], [9.464, 4.164, 18.981], [5.989, 5.86, 22.596], [7.329, 5.699, 17.152], [5.989, 8.302, 22.654], [0.963, 7.688, 18.319], [5.994, 9.736, 21.126], [7.746, 0.645, 20.642], [0.84, 0.424, 18.511], [7.692, 3.907, 17.976], [5.987, 4.487, 21.123], [8.774, 3.578, 16.368], [9.486, 3.054, 22.65], [2.489, 0.611, 22.59], [7.74, 7.15, 22.224], [2.488, 3.052, 22.648], [5.502, 7.233, 18.27], [9.483, 10.146, 19.042], [0.741, 8.62, 20.826], [9.485, 5.862, 22.592], [2.492, 9.736, 21.123], [4.229, 0.34, 17.453], [8.693, 9.735, 13.867], [1.266, 9.277, 12.014], [8.742, 6.315, 14.457], [3.106, 9.066, 11.461], [1.718, 0.627, 13.414], [6.721, 10.131, 14.475], [6.896, 8.318, 15.509], [9.497, 8.384, 10.905], [3.023, 5.797, 14.099], [4.486, 5.314, 12.35], [3.704, 10.32, 15.682], [3.977, 3.171, 16.986], [9.858, 9.253, 15.435], [7.921, 6.899, 18.863], [0.16, 0.732, 15.016], [9.162, 5.875, 16.509], [4.484, 7.564, 12.126]]}, "run_times": ["melt and quench of 2 cells with the learned potential PET-MAD, 64 runs (162 atoms): 2,129 to 5,358 s each on 4 vCPUs (AMD EPYC, Intel Xeon).", "r²SCAN relaxation, 128 runs (162 atoms): 332 to 5,263 s each on 16 vCPUs (AMD EPYC, Intel Xeon).", "HSE06 single point, 4 runs (162 atoms): 456 to 1,578 s each on 16 vCPUs (AMD EPYC, Intel Xeon)."]}